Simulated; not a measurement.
{"subject": "A step of wet etching: the Si–N bond of Si(CH₃)₃–NHSiH₃, attacked in water by HF, with 3 further water molecules", "context": "The cluster is a free molecule that stands for one site of SiCN, with no lattice to hold it. The etchant is met in dilute HF. Clusters and etchants are crossed systematically, so this needn't be a workable etch, and one step's rate isn't a film's etch rate.", "cluster_smiles": "C[Si:1](C)(C)[NH:2][SiH3]", "etchant_smiles": "[FH:3]", "numbered_atoms": "1 is the centre, 2 leaves it, and 3 or an atom like it attacks. Protons on N, O, S and halogens are free to move, so the names are of the starting forms.", "total_charge": 0, "method": {"search": "A learned potential (OrbMol-v2), with a correction for the solvent that we fitted to DFT, searched at random for the complexes, intermediates and saddles, with protons passing directly or by way of the other molecules. It kept only paths on which the named etchant breaks the named bond, though a water may bind the centre too, and which leave the cluster's other bonds whole. So an attack by another of the molecules, on another bond or on a capping group may be faster. Most of that search ran on a quicker network that we taught to copy the potential, which then refined the lowest. All structures are closed shells, so no path by way of radicals, or of the solid's own electrons and holes, was searched.", "structures_and_vibrations": "B3LYP-D4 in PySCF, in a C-PCM continuum of water with SMD's radii (but at least 2 Å for metals), then converged the lowest candidates, followed each saddle downhill to both its ends by relaxations in short steps, and gave the vibrations, by differences of its forces. Its basis is def2-SVP on H to F, and def2-TZVP on heavier atoms without the main groups' f functions, with diffuse functions on N, chalcogens and halogens. Every structure, vibration and energy here is from DFT or beyond. ", "energies": "Final energies are single points by PySCF, in the def2-TZVPD basis with density fitting, in SMD's continuum of water at 25 °C, with SMD18's radii for Br and I and at least 2 Å for each metal. Elements past Kr have def2's scalar-relativistic core potentials, and there is no other relativity, no spin–orbit coupling and no counterpoise correction. The second continuum is C-PCM, with 1.2 times the van der Waals radii (1.32 Å for H, and at least 2.4 Å for metals) and no surface tensions. The values in a vacuum are on the same structures. There most ions with two or more negative charges don't bind their last electrons, which only the basis holds in. CCSD(T) is a composite estimate of its basis limit in a vacuum, with ωB97M-V's solvation energy added: Hartree–Fock in quadruple zeta, MP2's correlation extrapolated from triple and quadruple zeta (both by PySCF), and Psi4's DLPNO-CCSD(T) less its local MP2 in triple zeta, with its normal cut-offs, but for a tight one on pairs and looser ones on triples. The bases are jun-cc-pV(n+d)Z for H, B to F and Al to Cl, cc-pwCVnZ for the d block, and aug-cc-pwCVnZ less its highest diffuse shell for the heavier p block, with core potentials from Cu on. The d block's outer cores and the heavier p block's d shells are correlated, and other cores are frozen. On 14 small reactions of ours, the local approximation was 0.014 eV (0.6% of their mean size) from canonical CCSD(T) on average, and at most 0.04 eV (3%), and bound every complex a little too weakly.", "charges_and_bond_orders": "Charges, Wiberg's bond orders (both in intrinsic atomic orbitals) and frontier levels are ωB97M-V's in SMD. Atoms are numbered by their lines in that point's own structure, and angles are in degrees.", "free_energies": "A free energy adds to each method's energy the zero-point and thermal terms of a rigid rotor and harmonic oscillator, with Grimme's free-rotor entropy for soft modes, at 1 mol/L. Each state is the lowest arrangement that was found for it, with no symmetry number or entropy of conformers, so values are for one bond. Changes of conformer and of hydrogen bonds, the moves of protons away from an intermediate's centre or within the reactants' and products' complexes, and a metal's uptake of water are all taken to be fast.", "barriers_and_rates": "The barrier is the largest rise in free energy along the path, from the separate reactants, their complex, or any intermediate that is reached before that rise's top. B3LYP-D4, with estimated thermal terms, judges which minima off the path are so reached. But where such a minimum seemed deep enough to raise the barrier, and its way in lay within about 30 kJ/mol of that top, ωB97M-V at 25 °C settles it for all methods. Every method's barrier is along the path that is lowest by ωB97M-V, which needn't be its own lowest. Rates are Eyring's, with no tunnelling or recrossing. The continuum is that of pure water at 25 °C at every temperature, which is a rough stand-in for a hot or concentrated bath, and its own entropy is counted in the energy. Bringing molecules together costs a gas's entropy here, so a barrier from the separate reactants probably grows too fast with temperature, by roughly 15 kJ/mol in 100 K, and these rates give no reliable activation energy."}, "known_errors": "These calculations missed their check against measurements, in every method. On 31 measured rates of molecules in water, ωB97M-V's barriers are 13 kJ/mol (17%) off on average, which is over a hundredfold in rate. It orders 49 of 53 clearly different pairs of molecules' rates rightly, but its differences are about as far off as the measured ones are large. Against 19 etch rates of Si, Ge and their compounds, each taken as one site's barrier, it's 27 kJ/mol (30%) off, and orders only 16 of 21 clear pairs rightly, so it doesn't predict selectivities. Its 22 activation energies are 30 kJ/mol (51%) too low on average. No molecule tested an oxidation, fluoride's attack on Si, or any bond of Si or Ge but Si–O, and nothing tested HfO₂, ZrO₂, a low-k film or any III–V compound but AlN. For Si–N bonds, ωB97M-V's barriers are 38 kJ/mol (40%) too low on average against six etch rates of silicon nitride, and they wrongly make it faster than silica in dilute HF. In our own tests, three new searches in place of the one, with an earlier and less thorough way of following them up, moved 102 barriers by 4 kJ/mol (6%) on average, 13 of them by over 10, and by at most 26. Converging and vibrating the structures again in a triple-zeta basis on every atom moved 21 smaller cases' barriers by 1.2 kJ/mol (1.4%) on average, and by at most 4. The forces leave out the grid's response. Adding it, on a finer grid, moved 34 structures' free energies by 0.3 kJ/mol on average (0.4% of a typical barrier), and by at most 3.", "separate_reactants": {"about": "The zero of every level is the cluster alone at 1 mol/L, and the etchant together with its waters at 1 mol/L, each in the continuum.", "cluster": {"centre": "Si2", "centre's_charge": 1.53, "centre's_neighbours": [{"atoms": "Si2–N5", "group": "NH(Si), which leaves", "length_ang": 1.749, "bond_order": 0.78, "charge": -1.18, "hydrogen_bonds_accepted": 0}, {"atoms": "Si2–C1", "group": "CH₃", "length_ang": 1.871, "bond_order": 0.82, "charge": -0.91, "angle_from_the_leaving_atom": 110}, {"atoms": "Si2–C3", "group": "CH₃", "length_ang": 1.872, "bond_order": 0.82, "charge": -0.91, "angle_from_the_leaving_atom": 110}, {"atoms": "Si2–C4", "group": "CH₃", "length_ang": 1.87, "bond_order": 0.84, "charge": -0.91, "angle_from_the_leaving_atom": 107}], "highest_filled_eV": -9.234, "lowest_empty_eV": 1.017}, "etchant_with_its_waters": {"molecules": "HF + 3 H₂O", "highest_filled_eV": -11.694}}, "mechanism": "associative: the centre takes a new group, and the bond breaks afterwards", "lowest_path_found": [{"point": "the reactants' complex", "molecules": "Si₂C₃H₁₄N⁺ + F⁻ + 3 H₂O", "free_energy_at_25_C_kJ_per_mol": {"ωB97M-V": 21.4, "PBE0-D3(BJ)": 16.4, "r²SCAN-D4": 18.0, "LC-ωPBE-D3(BJ)": 15.0, "ωB97M-V in C-PCM": 33.6}, "energy_without_thermal_terms_by_ωB97M-V_kJ_per_mol": -34.1, "centre": "Si2", "centre's_charge": 1.5, "centre's_neighbours": [{"atoms": "Si2–N5", "group": "NH₂(Si), which leaves", "length_ang": 1.845, "bond_order": 0.62, "charge": -0.97, "hydrogen_bonds_accepted": 0}, {"atoms": "Si2–C1", "group": "CH₃", "length_ang": 1.857, "bond_order": 0.88, "charge": -0.9, "angle_from_the_leaving_atom": 106}, {"atoms": "Si2–C3", "group": "CH₃", "length_ang": 1.856, "bond_order": 0.88, "charge": -0.89, "angle_from_the_leaving_atom": 105}, {"atoms": "Si2–C4", "group": "CH₃", "length_ang": 1.856, "bond_order": 0.88, "charge": -0.9, "angle_from_the_leaving_atom": 106}]}, {"point": "saddle 1", "what": "Between the two ends of its descents, Si2–F7 forms.", "unstable_mode_per_cm": "75i", "that_mode_mostly_changes": ["Si2–F7"], "free_energy_at_25_C_kJ_per_mol": {"ωB97M-V": 41.7, "PBE0-D3(BJ)": 48.3, "r²SCAN-D4": 45.4, "LC-ωPBE-D3(BJ)": 39.9, "ωB97M-V in C-PCM": 65.2}, "energy_without_thermal_terms_by_ωB97M-V_kJ_per_mol": -9.0, "centre": "Si2", "centre's_charge": 1.49, "centre's_neighbours": [{"atoms": "Si2–N5", "group": "NH₂(Si), which leaves", "length_ang": 1.941, "bond_order": 0.52, "charge": -0.92, "hydrogen_bonds_accepted": 0}, {"atoms": "Si2–C1", "group": "CH₃", "length_ang": 1.86, "bond_order": 0.88, "charge": -0.88, "angle_from_the_leaving_atom": 98}, {"atoms": "Si2–C3", "group": "CH₃", "length_ang": 1.86, "bond_order": 0.88, "charge": -0.88, "angle_from_the_leaving_atom": 99}, {"atoms": "Si2–C4", "group": "CH₃", "length_ang": 1.857, "bond_order": 0.89, "charge": -0.88, "angle_from_the_leaving_atom": 98}, {"atoms": "Si2–F7", "group": "F", "length_ang": 2.635, "bond_order": 0.09, "charge": -0.66, "hydrogen_bonds_accepted": 3, "angle_from_the_leaving_atom": 178}]}, {"point": "intermediate 1", "what": "an adduct", "molecules": "Si₂C₃H₁₄NF + 3 H₂O", "free_energy_at_25_C_kJ_per_mol": {"ωB97M-V": 0.1, "PBE0-D3(BJ)": 12.7, "r²SCAN-D4": 9.1, "LC-ωPBE-D3(BJ)": 4.8, "ωB97M-V in C-PCM": 15.8}, "energy_without_thermal_terms_by_ωB97M-V_kJ_per_mol": -41.6, "centre": "Si2", "centre's_charge": 1.53, "centre's_neighbours": [{"atoms": "Si2–N5", "group": "NH₂(Si), which leaves", "length_ang": 2.318, "bond_order": 0.26, "charge": -0.96, "hydrogen_bonds_accepted": 0}, {"atoms": "Si2–C1", "group": "CH₃", "length_ang": 1.875, "bond_order": 0.85, "charge": -0.88, "angle_from_the_leaving_atom": 86}, {"atoms": "Si2–C3", "group": "CH₃", "length_ang": 1.874, "bond_order": 0.86, "charge": -0.88, "angle_from_the_leaving_atom": 88}, {"atoms": "Si2–C4", "group": "CH₃", "length_ang": 1.873, "bond_order": 0.86, "charge": -0.89, "angle_from_the_leaving_atom": 85}, {"atoms": "Si2–F7", "group": "F", "length_ang": 1.8, "bond_order": 0.42, "charge": -0.58, "hydrogen_bonds_accepted": 3, "angle_from_the_leaving_atom": 180}]}, {"point": "saddle 2", "what": "Between the two ends of its descents, Si2–N5 breaks.", "unstable_mode_per_cm": "48i", "that_mode_mostly_changes": ["Si2–N5"], "free_energy_at_25_C_kJ_per_mol": {"ωB97M-V": 0.8, "PBE0-D3(BJ)": 14.0, "r²SCAN-D4": 10.2, "LC-ωPBE-D3(BJ)": 6.6, "ωB97M-V in C-PCM": 16.0}, "energy_without_thermal_terms_by_ωB97M-V_kJ_per_mol": -40.8, "centre": "Si2", "centre's_charge": 1.54, "centre's_neighbours": [{"atoms": "Si2–N5", "group": "NH₂(Si), which leaves", "length_ang": 2.411, "bond_order": 0.22, "charge": -0.97, "hydrogen_bonds_accepted": 0}, {"atoms": "Si2–C1", "group": "CH₃", "length_ang": 1.871, "bond_order": 0.86, "charge": -0.89, "angle_from_the_leaving_atom": 83}, {"atoms": "Si2–C3", "group": "CH₃", "length_ang": 1.871, "bond_order": 0.86, "charge": -0.88, "angle_from_the_leaving_atom": 87}, {"atoms": "Si2–C4", "group": "CH₃", "length_ang": 1.872, "bond_order": 0.86, "charge": -0.88, "angle_from_the_leaving_atom": 85}, {"atoms": "Si2–F7", "group": "F", "length_ang": 1.78, "bond_order": 0.44, "charge": -0.57, "hydrogen_bonds_accepted": 3, "angle_from_the_leaving_atom": 180}], "other_imaginary_modes_counted_as_real_per_cm": ["33i"]}, {"point": "the products' complex", "molecules": "SiC₃H₉F + SiH₅N + 3 H₂O", "free_energy_at_25_C_kJ_per_mol": {"ωB97M-V": -27.7, "PBE0-D3(BJ)": -23.8, "r²SCAN-D4": -27.2, "LC-ωPBE-D3(BJ)": -22.6, "ωB97M-V in C-PCM": -19.8}, "energy_without_thermal_terms_by_ωB97M-V_kJ_per_mol": -77.5, "centre": "Si2", "centre's_charge": 1.64, "centre's_neighbours": [{"atoms": "Si2–N5", "group": "NH₂(Si), which leaves", "length_ang": 4.145, "bond_order": 0, "charge": -1.0, "hydrogen_bonds_accepted": 1}, {"atoms": "Si2–C1", "group": "CH₃", "length_ang": 1.855, "bond_order": 0.85, "charge": -0.92}, {"atoms": "Si2–C3", "group": "CH₃", "length_ang": 1.855, "bond_order": 0.84, "charge": -0.91}, {"atoms": "Si2–C4", "group": "CH₃", "length_ang": 1.855, "bond_order": 0.85, "charge": -0.91}, {"atoms": "Si2–F7", "group": "F", "length_ang": 1.667, "bond_order": 0.58, "charge": -0.57, "hydrogen_bonds_accepted": 2}], "imaginary_modes_counted_as_real_per_cm": ["16i"]}], "barrier": {"at_25_C_kJ_per_mol": {"ωB97M-V": 41.7, "PBE0-D3(BJ)": 48.3, "r²SCAN-D4": 45.4, "LC-ωPBE-D3(BJ)": 39.9, "ωB97M-V in C-PCM": 65.2}, "range_over_the_methods_kJ_per_mol": 25.3, "that_range_as_percent_of_ωB97M-V's_barrier": 61, "by_ωB97M-V_it_runs": "from the separate reactants to saddle 1", "its_parts_by_ωB97M-V_kJ_per_mol": {"energy_in_a_vacuum": 147.9, "the_continuum": -157.0, "zero_point_energy": 8.1, "thermal_enthalpy": 5.6, "minus_T_times_entropy": 37.0}, "the_same_rise_by_the_structures'_B3LYP-D4_kJ_per_mol": 47.6}, "rates": [{"celsius": 25, "barrier_by_ωB97M-V_kJ_per_mol": 41.7, "log10_of_the_rate_per_second_with_1_mol_per_L_of_etchant": {"ωB97M-V": 5.5, "PBE0-D3(BJ)": 4.3, "r²SCAN-D4": 4.8, "LC-ωPBE-D3(BJ)": 5.8, "ωB97M-V in C-PCM": 1.4}, "log10_of_the_dilute_rate_constant_from_the_separate_reactants_by_ωB97M-V_L_per_mol_s": 5.5}, {"celsius": 80, "barrier_by_ωB97M-V_kJ_per_mol": 50.2, "log10_of_the_rate_per_second_with_1_mol_per_L_of_etchant": {"ωB97M-V": 5.4, "PBE0-D3(BJ)": 4.5, "r²SCAN-D4": 4.9, "LC-ωPBE-D3(BJ)": 5.7, "ωB97M-V in C-PCM": 2.0}}], "net_reaction": {"about": "That bond's reaction with the neutral reagent, between separate molecules in the continuum with no explicit water, each at 1 mol/L but for water, which is pure. Against eight measured equilibria, ωB97M-V's net reactions are 28 kJ/mol (109%) too favourable for the four in which HF replaces a borate's OH, and 6 (47%) off on average for the rest. Against the NBS tables (Wagman et al., J. Phys. Chem. Ref. Data 11, Suppl. 2, 1982), ωB97M-V in SMD hydrates a lone HF 14 kJ/mol (43%) too weakly, and a water 4 kJ/mol (16%) too strongly, which by itself makes the side with HF too high.", "smiles": "C[Si](C)(C)N[SiH3] + F >> C[Si](C)(C)F + N[SiH3]", "free_energy_at_25_C_kJ_per_mol": {"ωB97M-V": -83.9, "PBE0-D3(BJ)": -78.3, "r²SCAN-D4": -87.9, "LC-ωPBE-D3(BJ)": -78.2, "CCSD(T)": -80.8, "ωB97M-V in C-PCM": -85.0}, "energy_without_thermal_terms_by_ωB97M-V_kJ_per_mol": -78.6}, "other_saddles_or_held_points": {"about": "These are the structures' own B3LYP-D4 energies, with no thermal terms, above the reactants' complex. None is on the paths above.", "list": [{"between": ["the reactants' complex", "the products' complex"], "is_a_saddle": true, "energy_kJ_per_mol": 48.6, "changing_bonds_ang": ["Si–N 1.93", "Si–F 2.80"]}]}, "starts_in_the_search": 11081, "series": ["Si–NHSiH₃, with NH₂ or CH₃ on the centre, in which what changes is the number of CH₃ groups on the centre", "Si(CH₃)₃–NHSiH₃ with each etchant"], "structures_ang": {"the separate cluster": ["C 1.220 1.126 -1.463", "Si 0.318 -0.114 -0.391", "C 1.239 -1.742 -0.429", "C -1.441 -0.344 -0.982", "N 0.229 0.483 1.251", "Si -1.137 0.736 2.265", "H 2.236 1.312 -1.075", "H 1.318 0.758 -2.498", "H 0.686 2.090 -1.490", "H 1.328 -2.123 -1.461", "H 2.259 -1.625 -0.025", "H 0.721 -2.505 0.175", "H -1.993 -1.062 -0.353", "H -1.440 -0.737 -2.013", "H -1.998 0.608 -0.987", "H 1.128 0.674 1.697", "H -2.109 1.698 1.678", "H -1.903 -0.513 2.536", "H -0.661 1.278 3.564"], "the reactants' complex": ["C -2.475 1.288 0.060", "Si -1.233 -0.090 -0.012", "C -0.738 -0.692 1.673", "C -1.723 -1.459 -1.166", "N 0.300 0.648 -0.725", "Si 0.376 1.195 -2.442", "F 2.299 -0.973 -0.339", "O 1.311 2.499 1.186", "O 2.938 0.381 1.782", "O 1.471 -3.423 0.018", "H -3.404 0.923 0.528", "H -2.096 2.128 0.665", "H -2.725 1.666 -0.943", "H -1.612 -1.132 2.180", "H 0.047 -1.461 1.609", "H -0.364 0.138 2.293", "H -2.593 -1.995 -0.751", "H -2.007 -1.077 -2.159", "H -0.904 -2.185 -1.291", "H 0.582 1.438 -0.093", "H 1.638 1.946 -2.596", "H 0.359 -0.018 -3.281", "H -0.798 2.051 -2.707", "H 1.103 -0.058 -0.586", "H 0.668 2.638 1.897", "H 1.905 1.774 1.511", "H 2.651 -0.126 2.556", "H 2.719 -0.193 0.995", "H 1.772 -2.483 -0.112", "H 0.534 -3.349 0.250"], "saddle 1": ["C -0.982 -0.144 1.384", "Si -0.313 0.259 -0.304", "C 0.294 -1.115 -1.402", "C 0.456 1.933 -0.540", "N -2.000 0.614 -1.195", "Si -3.332 -0.630 -1.150", "F 1.960 -0.295 0.909", "O 2.076 1.435 2.851", "O 3.793 0.310 -0.838", "O 1.519 -2.760 1.615", "H -1.423 -1.154 1.407", "H -1.766 0.579 1.664", "H -0.188 -0.104 2.140", "H -0.116 -2.086 -1.085", "H -0.015 -0.936 -2.445", "H 1.389 -1.177 -1.371", "H 0.528 2.167 -1.615", "H -0.166 2.709 -0.062", "H 1.462 1.976 -0.105", "H -1.781 0.834 -2.178", "H -2.706 -1.930 -1.451", "H -3.895 -0.578 0.210", "H -4.321 -0.242 -2.175", "H 1.679 -1.815 1.343", "H 2.016 0.771 2.111", "H 1.156 1.643 3.065", "H 3.083 0.081 -0.178", "H 3.405 1.017 -1.373", "H -2.369 1.500 -0.817", "H 0.557 -2.862 1.584"], "intermediate 1": ["C -1.065 -0.165 1.322", "Si -0.049 0.187 -0.215", "C 0.232 -1.136 -1.512", "C 0.384 1.960 -0.635", "N -2.070 0.661 -1.245", "Si -3.383 -0.525 -1.184", "F 1.517 -0.184 0.591", "O 2.256 1.256 2.856", "O 3.947 0.237 -0.681", "O 1.843 -2.656 1.820", "H -1.585 -1.134 1.233", "H -1.827 0.610 1.492", "H -0.424 -0.217 2.215", "H 0.138 -2.134 -1.052", "H -0.449 -1.092 -2.372", "H 1.263 -1.048 -1.889", "H 0.286 2.141 -1.718", "H -0.292 2.661 -0.119", "H 1.416 2.201 -0.341", "H -1.782 0.869 -2.207", "H -2.803 -1.879 -1.307", "H -4.064 -0.366 0.118", "H -4.354 -0.310 -2.286", "H 1.732 -1.787 1.388", "H 1.987 0.740 2.072", "H 1.531 1.129 3.486", "H 3.085 0.087 -0.247", "H 3.903 1.156 -0.985", "H -2.361 1.558 -0.844", "H 0.988 -2.819 2.247"], "saddle 2": ["C -1.408 -0.251 1.608", "Si -0.297 0.015 0.126", "C -0.261 -1.299 -1.206", "C 0.359 1.734 -0.217", "N -2.328 0.822 -0.893", "Si -2.266 1.584 -2.481", "F 1.199 -0.577 0.888", "O 2.176 0.573 3.235", "O 3.626 -0.320 -0.462", "O 1.529 -3.249 1.616", "H -2.259 -0.902 1.349", "H -1.818 0.706 1.969", "H -0.857 -0.723 2.436", "H -1.181 -1.379 -1.800", "H 0.578 -1.106 -1.894", "H -0.075 -2.277 -0.732", "H 1.302 1.907 0.325", "H 0.566 1.868 -1.292", "H -0.359 2.511 0.086", "H -2.723 1.446 -0.183", "H -3.592 1.583 -3.152", "H -1.814 2.979 -2.290", "H -1.305 0.841 -3.326", "H 1.079 -3.742 0.914", "H 1.852 0.178 2.403", "H 2.969 1.066 2.974", "H 4.024 -1.202 -0.492", "H 2.781 -0.450 0.010", "H -2.905 -0.024 -0.880", "H 1.409 -2.314 1.362"], "the products' complex": ["C 2.047 -0.873 2.447", "Si 0.698 -1.128 1.200", "C -0.786 -0.060 1.516", "C 0.267 -2.914 0.941", "N -0.566 0.351 -2.461", "Si -1.525 -1.084 -2.706", "F 1.331 -0.609 -0.252", "O -1.901 2.351 -1.025", "O 2.370 2.084 -0.590", "O 0.169 3.505 0.341", "H 2.335 0.190 2.505", "H 2.941 -1.465 2.195", "H 1.699 -1.187 3.446", "H -1.262 -0.358 2.465", "H -1.530 -0.162 0.712", "H -0.499 1.001 1.595", "H -0.475 -3.031 0.135", "H -0.165 -3.333 1.866", "H 1.161 -3.506 0.684", "H -0.268 0.831 -3.313", "H -2.646 -0.725 -3.607", "H -2.046 -1.516 -1.388", "H -0.783 -2.226 -3.307", "H 0.047 3.292 1.278", "H -2.488 1.899 -0.399", "H 0.253 0.226 -1.862", "H 2.101 1.154 -0.516", "H 1.593 2.588 -0.249", "H -1.462 1.615 -1.538", "H -0.608 3.092 -0.116"]}, "run_times": ["search by a learned potential (OrbMol-v2) plus a model of solvation (30 atoms): 961 s on 32 vCPUs (AMD EPYC).", "convergence of saddles, with the descents to their ends, by B3LYP-D4 in C-PCM water, in PySCF, 3 runs (30 atoms): 632 to 995 s each on 8 vCPUs (AMD EPYC, Intel Xeon).", "relaxation of the lowest candidates by B3LYP-D4 in C-PCM water, in PySCF, 4 runs (30 atoms): 144 to 2,784 s each on 8 vCPUs (AMD EPYC).", "vibrations by B3LYP-D4 in C-PCM water, in PySCF, 6 runs (19 to 30 atoms): 231 to 1,237 s each on 16 vCPUs (AMD EPYC, Intel Xeon).", "search by a learned potential (OrbMol-v2) plus a model of solvation, 3 runs (11 to 19 atoms): 19 to 238 s each on 16 vCPUs (AMD EPYC, Intel Xeon).", "relaxation of the lowest candidates by B3LYP-D4 in C-PCM water, in PySCF, 5 runs (2 to 19 atoms): 12 to 205 s each on 4 vCPUs (AMD EPYC).", "vibrations by B3LYP-D4 in C-PCM water, in PySCF, 4 runs (2 to 14 atoms): 7 to 202 s each on 4 vCPUs (AMD EPYC).", "search by a learned potential (OrbMol-v2) plus a model of solvation, 2 runs (2 to 7 atoms): 11 to 22 s each on 4 vCPUs (AMD EPYC).", "def2-TZVPD single points in PySCF, in four functionals in SMD water, and in ωB97M-V also in C-PCM and a vacuum, 10 runs (2 to 30 atoms): 11 to 897 s each on 4 vCPUs (AMD EPYC, Intel Xeon)."]}